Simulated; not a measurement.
{"formula": "HgZnTe2", "space_group": "I-42d", "property": "Pockels effect", "method": {"name": "r²SCAN perturbation theory for χ⁽²⁾, the Raman tensors and the Born charges, and r²SCAN+rVV10 finite displacements for the vibrations at Γ, in a clamped cell at 0 K and at low optical frequency", "program": "The DFT code, with our own scripts for combining those by Veithen, Gonze and Ghosez's formula", "known_error": "The error of these figures isn't known, since our tests against measurement counted no such run."}, "notes": ["A direction in square brackets is a lattice vector's.", "If spin–orbit coupling, which this response leaves out, makes the real gap narrower than r²SCAN's is without it, the electrons' response is probably larger, and if it closes or inverts the gap these values don't hold.", "The remaining notes are on the crystal's structure and ground state.", "The ground state's two gaps alone don't show whether spin–orbit coupling has inverted the bands.", "Without spin–orbit coupling, a narrow gap in r²SCAN+rVV10 of a compound of Sb, Te, Hg or Tl can be too wide as well as too narrow.", "With spin–orbit coupling a gap in r²SCAN+rVV10 is usually too narrow, unless the bands are inverted, so it needn't be nearer the real one than the gap without."], "caution": "Some of these results are doubtful; see the notes after them.", "values": {"largest_r_pm_per_V": null, "largest_n3r_pm_per_V": null, "largest_n3r_over_the_permittivity_along_the_field_pm_per_V": null}, "structure": {"cell": {"a": 6.312, "c": 12.513}, "sites": [["Hg", "4a", 0, 0, 0], ["Zn", "4b", 0, 0, 0.5], ["Te", "8d", 0.2757, 0.25, 0.125]], "relaxed_in": "r²SCAN+rVV10", "starting_structure": "a calculated one from the Open Quantum Materials Database"}, "ground_state": {"method": "r²SCAN+rVV10", "program": "dft", "energy_above_hull_meV_per_atom": 3, "magnetic_order": "none"}, "notes_on_the_results": {"notes": ["This run failed a check, so its figures are only in these notes, as calculated, and aren't given as values. In r²SCAN+rVV10 the least direct gap is only 0.59 eV, which is too small for us to rely on a response of third order.", "The electrons' response keeps r²SCAN's own gap, which is about 0.6 eV on its k-mesh, though a mesh can miss the band edges. The cell is clamped, as above its acoustic resonances, so the part that a piezoelectric strain adds is left out.", "r in pm/V, with its electrons' and its ions' parts in brackets, and x, y and z along a, b and c: r₆₃ = −11.9 (−7.69, −4.22), r₄₁ = −9.40 (−7.90, −1.49), and symmetry gives the rest.", "The largest coefficient for any polarisation of the light and direction of the field is 12.1 pm/V, for light polarised at θ = 66° from z and φ = 45° from x, and a field along [111]. The clamped permittivity along that field is 16.0.", "Of that coefficient, taken as positive, the electrons give +8.63 pm/V and the ions +3.52. The ions' largest part comes from the vibration at 37 cm⁻¹ (+3.06 pm/V, with its kinetic energy 42% on Hg, 34% on Te and 25% on Zn).", "The electrons' refractive index n at low frequency is 3.231 for light polarised across c and 3.187 along it. A field E changes the refractive index n by −n³rE/2.", "The product n³r reaches 407 pm/V, for about the same light and field as r.", "The ratio of n³r to the clamped permittivity along the field reaches 25.5 pm/V, for about the same light and field as r."]}, "run_times": {"this_property": ["r²SCAN DFPT Raman tensors and χ⁽²⁾ with their ground state (8 atoms, 4×4×4 k-mesh, 7×7×7 k-mesh for the density and further k-points of its own for the field's response): 12 min on 16 vCPUs (AMD EPYC).", "r²SCAN+rVV10 finite-difference Γ-point phonons with their ground state (8 atoms, 147 k-points): 53 s on 16 vCPUs (AMD EPYC).", "r²SCAN DFPT permittivity and Born charges with their ground state (8 atoms, 147 k-points, 147-point k-mesh for the density and further k-points of its own for the field's response): 79 s on 16 vCPUs (AMD EPYC).", "Together these used 3.8 vCPU-hours."]}}